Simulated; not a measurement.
{"material": "amorphous SiO₂/largely crystalline HfO₂ with an oxide layer of 75% Zr and 25% Ce", "family": "dipole layers between amorphous silica and largely crystalline hafnia", "design": {"dopant": "Ce", "codopant": "Zr", "share": 75}, "added_cations_1e14_per_cm2": {"Ce": 1.81, "Zr": 5.44}, "method": "Learned potentials made this structure. NEP89 quenched the two films, and PET-MAD relaxed them, and then, with every mass set to 25 u, melted the middle of the stack at 5000 K, held it at 3200 K for 4.5 ps, cooled it to 1400 K in 9 ps and then to 100 K, and relaxed it. r²SCAN at 500 eV (PAW, Γ point, dipole correction) then relaxed it for up to 12 steps, towards 0.12 eV/Å. Atoms tagged 0 stayed where the potentials put them, and those tagged 2 moved as one body. The undoped stacks' and crystalline oxides' values were calculated beforehand in the DFT code, with the same PAW files. A threshold shift is the vacuum step of a blank, which is the same stack with a layer of HfO₂, less this stack's.", "check_against_measurements": "This method missed its check: for six elements, differences between mean shifts were 0.32 V off, where 0.25 was allowed and predicting no change gives 0.44. That supports a large change's direction, and not its size. The other quantities are unchecked. No measured shift was compared for Ce. No measured shift was compared for Zr.", "limits": "There is no silicon channel, gate metal or fixed charge, and the layer was put at the interface by hand. The potentials have no explicit long-range electrostatics. PET-MAD's energies favour large dipoles more than r²SCAN's do, so it probably exaggerates differences between layers. The slab's free faces can set its gap. The melt's height is fixed by an assumed volume for each oxide, which the added thickness mostly repeats.", "note": "This is one small glass. Its step scatters from glass to glass by 0.6 to 1.2 V, depending on the layer, so only the mean of many is a prediction. A state's shares are as the DFT code divides it among the atoms, and another division would give other shares.", "zero_of_the_shifts": "The blank only adds HfO₂ to HfO₂, which should shift nothing, yet its vacuum step lies 0.26 ± 0.05 V from that of the stack with no layer, for an unknown cause. So the zero of these shifts is unsure by about that much, and those from the blank were mostly more negative than the measured ones.", "threshold_shift_of_all_cells_V": {"mean": -0.289, "standard_error": 0.06, "cells": 124, "mean_from_the_stack_with_no_layer": -0.02}, "r2SCAN": {"vacuum_step_hafnia_less_silica_eV": -1.413, "slab_gap_eV": 1.507, "highest_filled_state_shares": {"O": 0.95, "Si": 0.0, "Hf": 0.05, "Zr": 0.0, "Ce": 0.0}, "lowest_empty_state_shares": {"O": 0.04, "Si": 0.0, "Hf": 0.0, "Zr": 0.0, "Ce": 0.96}, "threshold_shift_V": 0.118, "largest_force_left_eV_per_angstrom": 0.276, "dopants": {"Ce": {"effective_coordination_number": 5.38, "oxygen_bond_angstrom": 2.242, "share_of_its_oxygens_on_Si": 0.33, "share_of_its_oxygens_on_Hf": 0.42}, "Zr": {"effective_coordination_number": 5.14, "oxygen_bond_angstrom": 2.082, "share_of_its_oxygens_on_Si": 0.38, "share_of_its_oxygens_on_Hf": 0.5}}, "Si_O_Si_bridges": 42, "oxygens_on_one_Si": 12, "O_O_bonds": 0}, "structure_from_the_learned_potentials": {"cell_angstrom": [10.5, 10.5, 29.0], "elements": "O O Si O O O O Si O O O Si O O O Si O Si Si O O O O O O O Si O Si Si O O O Si O O Si O Si O Si O O O O Si O O Si O Si O O O O Si O O Si O O Si Si O O Si Si O Si Si O O O O Hf O O O O O O O O O Hf Hf O Hf Hf O O Hf O Hf O O O Hf O Hf Hf O O O O O O Hf Hf O O O Hf Hf O O Hf O Hf O O Hf O O O Hf O O O O Hf Hf O Hf O O O Hf O O O O Hf Hf O Zr O Zr O Zr O Ce O Ce O O O O O Zr O O O O Zr Zr O O", "tags": "100010011000011001001011001001101010111110011001111100111000010011110011221211122212221211122112112121212221221112121211222212211112221121112121111111111111111111111111", "positions_angstrom": [[6.438, 9.185, 9.878], [10.329, 9.98, 5.459], [3.38, 1.358, 6.162], [6.757, 5.049, 8.356], [0.687, 9.385, 9.971], [6.169, 8.656, 5.659], [4.841, 9.188, 7.841], [3.151, 7.923, 11.342], [9.621, 2.781, 13.997], [3.032, 5.545, 5.234], [8.821, 7.913, 5.535], [7.364, 7.682, 6.202], [7.902, 3.769, 6.387], [8.219, 7.323, 10.112], [1.736, 5.138, 12.027], [0.332, 0.782, 6.278], [10.494, 8.426, 7.567], [4.034, 2.107, 9.225], [10.331, 9.633, 8.657], [9.469, 2.91, 8.383], [8.96, 4.702, 10.195], [4.723, 3.605, 8.983], [6.114, 4.919, 11.033], [4.95, 0.803, 9.614], [10.488, 4.592, 6.679], [1.016, 7.548, 5.268], [1.404, 5.774, 10.584], [3.54, 8.05, 5.896], [9.413, 3.357, 6.823], [5.247, 0.436, 13.162], [2.997, 2.365, 10.458], [0.295, 0.471, 7.881], [2.191, 2.605, 13.201], [10.304, 8.426, 5.937], [9.352, 2.119, 10.903], [1.853, 0.997, 5.842], [0.845, 9.758, 11.526], [6.636, 0.632, 12.337], [8.371, 3.764, 14.481], [9.761, 8.16, 16.182], [2.642, 1.717, 11.935], [9.912, 2.078, 5.955], [6.963, 6.157, 5.899], [7.16, 2.892, 9.742], [1.124, 4.835, 9.263], [3.625, 4.202, 6.0], [1.872, 6.428, 7.4], [1.933, 8.724, 12.095], [7.722, 8.525, 9.213], [2.595, 6.836, 10.272], [6.146, 4.152, 9.578], [1.357, 0.766, 11.639], [3.558, 1.579, 7.769], [3.666, 2.724, 5.311], [8.779, 5.243, 14.954], [4.993, 9.694, 9.399], [7.412, 3.765, 13.115], [4.324, 0.111, 5.695], [2.386, 6.914, 5.916], [5.187, 4.408, 6.368], [7.48, 7.823, 7.802], [9.017, 6.17, 10.857], [4.714, 9.126, 6.24], [2.556, 3.998, 7.224], [10.008, 9.667, 12.477], [8.773, 3.142, 9.812], [6.89, 5.189, 12.474], [3.984, 8.972, 10.442], [6.7, 4.818, 6.745], [1.29, 4.928, 7.635], [8.254, 6.058, 12.269], [8.784, 9.741, 9.1], [6.495, 5.519, 23.702], [1.245, 8.273, 21.941], [1.242, 5.815, 19.593], [1.237, 5.545, 21.75], [4.307, 1.885, 18.682], [1.578, 2.035, 18.766], [4.78, 4.306, 17.99], [4.749, 8.275, 21.929], [4.747, 0.3, 21.744], [6.495, 0.269, 23.697], [1.027, 4.751, 15.129], [2.992, 5.52, 23.696], [9.998, 9.393, 22.239], [8.243, 1.556, 23.334], [3.01, 4.395, 20.05], [8.244, 6.805, 23.331], [1.134, 0.337, 19.659], [1.278, 4.48, 18.042], [6.572, 9.535, 19.95], [4.745, 1.558, 23.328], [4.744, 3.023, 21.939], [6.369, 8.176, 18.245], [6.6, 4.306, 19.896], [9.995, 7.958, 23.766], [5.3, 1.222, 14.567], [6.182, 2.832, 18.449], [6.493, 7.96, 23.753], [4.706, 5.7, 19.538], [4.745, 6.81, 23.323], [3.744, 7.164, 12.655], [6.493, 2.71, 23.763], [6.445, 1.574, 19.999], [1.241, 3.021, 21.938], [9.992, 5.516, 23.702], [8.251, 8.27, 21.941], [1.138, 2.418, 14.932], [9.99, 4.14, 22.231], [9.991, 2.708, 23.759], [9.187, 4.958, 17.771], [9.99, 4.404, 20.13], [8.34, 5.802, 19.531], [2.991, 4.141, 22.231], [9.91, 9.625, 20.09], [2.998, 7.959, 23.752], [9.922, 8.453, 18.285], [9.998, 0.267, 23.71], [10.197, 3.128, 18.47], [10.017, 6.975, 19.821], [2.992, 2.709, 23.758], [2.998, 9.392, 22.227], [8.25, 0.294, 21.753], [4.746, 5.545, 21.746], [8.213, 2.364, 18.334], [1.243, 1.556, 23.33], [2.999, 0.268, 23.695], [6.348, 1.104, 17.103], [2.93, 6.925, 19.558], [3.324, 9.379, 15.912], [2.955, 3.284, 17.988], [6.495, 4.141, 22.233], [8.241, 3.016, 21.939], [1.242, 6.807, 23.33], [10.196, 2.222, 16.607], [8.585, 10.147, 17.895], [8.242, 5.544, 21.749], [8.26, 0.625, 19.669], [0.929, 0.383, 14.816], [2.984, 9.959, 20.102], [1.24, 0.298, 21.749], [4.782, 9.595, 18.043], [6.501, 9.392, 22.228], [4.842, 0.259, 19.681], [3.953, 0.834, 12.297], [10.357, 9.293, 14.592], [8.181, 7.34, 18.086], [10.182, 5.998, 16.128], [6.084, 8.476, 16.038], [5.115, 10.284, 15.964], [4.818, 6.963, 17.895], [8.625, 1.158, 12.62], [7.577, 2.955, 15.624], [2.914, 8.161, 17.545], [6.453, 6.81, 19.796], [0.044, 6.642, 10.859], [0.666, 7.293, 14.313], [6.026, 5.988, 13.564], [5.135, 9.387, 13.719], [4.994, 7.464, 14.379], [3.447, 6.598, 15.242], [2.643, 2.647, 16.177], [0.922, 6.978, 17.716], [8.664, 0.045, 14.755], [8.348, 1.256, 16.398], [2.035, 5.996, 13.85], [1.125, 9.614, 18.068], [9.976, 1.634, 19.916]]}, "structure_after_r2SCAN": {"cell_angstrom": [10.5, 10.5, 29.0], "elements": "O O Si O O O O Si O O O Si O O O Si O Si Si O O O O O O O Si O Si Si O O O Si O O Si O Si O Si O O O O Si O O Si O Si O O O O Si O O Si O O Si Si O O Si Si O Si Si O O O O Hf O O O O O O O O O Hf Hf O Hf Hf O O Hf O Hf O O O Hf O Hf Hf O O O O O O Hf Hf O O O Hf Hf O O Hf O Hf O O Hf O O O Hf O O O O Hf Hf O Hf O O O Hf O O O O Hf Hf O Zr O Zr O Zr O Ce O Ce O O O O O Zr O O O O Zr Zr O O", "tags": "100010011000011001001011001001101010111110011001111100111000010011110011221211122212221211122112112121212221221112121211222212211112221121112121111111111111111111111111", "positions_angstrom": [[6.447, 9.099, 9.896], [10.329, 9.98, 5.459], [3.38, 1.358, 6.162], [6.757, 5.049, 8.356], [0.83, 9.344, 9.86], [6.169, 8.656, 5.659], [4.841, 9.188, 7.841], [3.159, 7.879, 11.3], [9.364, 2.311, 14.156], [3.032, 5.545, 5.234], [8.821, 7.913, 5.535], [7.364, 7.682, 6.202], [7.902, 3.769, 6.387], [8.267, 7.241, 10.131], [1.892, 4.924, 11.859], [0.332, 0.782, 6.278], [10.494, 8.426, 7.567], [4.087, 2.081, 9.199], [10.331, 9.633, 8.657], [9.469, 2.91, 8.383], [8.957, 4.614, 10.214], [4.723, 3.605, 8.983], [6.143, 4.796, 11.039], [5.005, 0.774, 9.584], [10.488, 4.592, 6.679], [1.016, 7.548, 5.268], [1.419, 5.706, 10.555], [3.54, 8.05, 5.896], [9.413, 3.357, 6.823], [5.266, 0.325, 13.071], [3.03, 2.294, 10.409], [0.295, 0.471, 7.881], [2.258, 2.591, 13.089], [10.304, 8.426, 5.937], [9.325, 2.029, 10.902], [1.853, 0.997, 5.842], [0.918, 9.714, 11.408], [6.601, 0.661, 12.199], [8.211, 3.463, 14.562], [10.033, 7.864, 15.896], [2.668, 1.644, 11.859], [9.912, 2.078, 5.955], [6.963, 6.157, 5.899], [7.158, 2.826, 9.665], [1.084, 4.814, 9.234], [3.625, 4.202, 6.0], [1.872, 6.428, 7.4], [1.984, 8.726, 12.083], [7.747, 8.449, 9.243], [2.536, 6.836, 10.231], [6.167, 4.109, 9.554], [1.341, 0.742, 11.586], [3.558, 1.579, 7.769], [3.666, 2.724, 5.311], [8.752, 4.938, 14.883], [5.023, 9.661, 9.394], [7.319, 3.55, 13.167], [4.324, 0.111, 5.695], [2.386, 6.914, 5.916], [5.187, 4.408, 6.368], [7.48, 7.823, 7.802], [9.025, 6.065, 10.899], [4.714, 9.126, 6.24], [2.556, 3.998, 7.224], [10.031, 9.485, 12.233], [8.763, 3.066, 9.81], [6.891, 5.006, 12.498], [3.983, 8.938, 10.402], [6.7, 4.818, 6.745], [1.29, 4.928, 7.635], [8.25, 5.889, 12.299], [8.814, 9.683, 9.196], [6.862, 5.083, 23.375], [1.612, 7.837, 21.615], [1.534, 5.411, 19.3], [1.604, 5.109, 21.423], [4.711, 1.429, 18.172], [1.971, 1.599, 18.512], [5.122, 3.906, 17.642], [5.116, 7.839, 21.603], [5.115, -0.136, 21.418], [6.863, -0.167, 23.371], [1.009, 4.318, 14.982], [3.36, 5.084, 23.369], [10.365, 8.957, 21.912], [8.61, 1.12, 23.008], [3.417, 3.943, 19.731], [8.611, 6.369, 23.005], [1.515, -0.105, 19.359], [1.624, 4.048, 17.814], [6.945, 9.147, 19.571], [5.112, 1.122, 23.002], [5.111, 2.588, 21.612], [6.695, 7.772, 17.873], [6.947, 3.909, 19.517], [10.362, 7.522, 23.44], [5.338, 1.03, 14.519], [6.578, 2.457, 17.98], [6.86, 7.524, 23.427], [5.092, 5.258, 19.203], [5.112, 6.374, 22.996], [3.793, 7.075, 12.551], [6.86, 2.274, 23.436], [6.781, 1.206, 19.622], [1.608, 2.585, 21.612], [10.359, 5.08, 23.375], [8.618, 7.834, 21.614], [1.307, 2.117, 14.832], [10.357, 3.704, 21.905], [10.359, 2.272, 23.432], [9.498, 4.522, 17.53], [10.344, 4.012, 19.844], [8.652, 5.404, 19.234], [3.359, 3.705, 21.905], [10.274, 9.206, 19.777], [3.365, 7.524, 23.426], [10.258, 8.087, 18.005], [10.365, -0.168, 23.384], [10.574, 2.692, 18.283], [10.329, 6.581, 19.542], [3.36, 2.273, 23.432], [3.365, 8.956, 21.901], [8.618, -0.142, 21.427], [5.113, 5.109, 21.419], [8.607, 1.947, 18.099], [1.61, 1.12, 23.004], [3.366, -0.168, 23.369], [6.808, 0.514, 16.894], [3.254, 6.468, 19.201], [3.734, 8.787, 15.512], [3.314, 2.878, 17.737], [6.862, 3.705, 21.906], [8.608, 2.581, 21.612], [1.609, 6.371, 23.004], [10.532, 1.803, 16.439], [9.072, 9.836, 17.563], [8.609, 5.108, 21.423], [8.597, 0.251, 19.364], [1.05, 0.062, 14.537], [3.359, 9.568, 19.796], [1.608, -0.138, 21.423], [5.039, 9.146, 17.746], [6.869, 8.957, 21.901], [5.222, -0.12, 19.338], [3.922, 0.708, 12.276], [10.576, 8.909, 14.273], [8.539, 6.919, 17.719], [10.24, 5.688, 15.938], [6.421, 8.161, 15.761], [5.43, 9.951, 15.769], [5.169, 6.533, 17.552], [8.63, 0.859, 12.51], [7.523, 2.746, 15.859], [3.202, 7.638, 17.234], [6.8, 6.428, 19.463], [0.062, 6.51, 10.986], [0.887, 6.896, 14.065], [5.997, 5.786, 13.552], [5.378, 9.255, 13.529], [4.963, 7.318, 14.252], [3.545, 6.152, 15.129], [2.875, 2.29, 15.913], [1.16, 6.544, 17.416], [8.784, -0.364, 14.492], [8.717, 0.892, 16.122], [2.173, 5.481, 13.764], [1.519, 9.145, 17.769], [10.36, 1.2, 19.676]]}, "run_times": ["melt and quench of 2 cells with the learned potential PET-MAD, 64 runs (168 atoms): 2,177 to 7,781 s each on 4 vCPUs (AMD EPYC, Intel Xeon).", "r²SCAN relaxation, 128 runs (168 atoms): 385 to 3,536 s each on 16 vCPUs (AMD EPYC, Intel Xeon).", "HSE06 single point, 4 runs (168 atoms): 550 to 2,776 s each on 16 vCPUs (AMD EPYC, Intel Xeon)."]}